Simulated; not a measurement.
{"formula": "C12H24N3O12Tb", "space_group": "R3", "property": "electric field gradients and quadrupole couplings", "method": {"name": "r²SCAN+rVV10", "program": "our DFT code", "known_error": "In our tests on 74 crystals, 83 quadrupole couplings of various elements lay typically 10% from the measured ones, and within 25% four times in five, though small ones can be far off."}, "notes": ["The gradients are for atoms at rest. Vzz is the tensor's principal value of largest size. A coupling is the size of eQVzz/h, for the isotope's tabulated quadrupole moment Q (Stone, IAEA, INDC(NDS)-0833, 2021). A site's number counts its element's sites in the structure's order.", "Our tests had no ²H, and no ¹⁴N in a molecule. Where water or a CH₃, NH₃ or NH₄ group turns, a measured coupling is an average, and can be far smaller.", "Any hyperfine field from the 4f moments of Tb is left out.", "The remaining notes are on the crystal's structure and ground state.", "Tb is calculated as trivalent, with its 4f electrons held in the core, so their moment and levels are left out. Its PAW file is pslibrary's, regenerated with an added f projector that was set by agreement with VASP.", "Tb's filled 4f level can really lie above the anions' bands, and narrow the gap greatly.", "The gap in r²SCAN+rVV10 is usually too narrow, unless a real 4f level lies inside it."], "values": {"sites": {"N": {"Vzz_1e21_V_per_m2": -7.56, "asymmetry": 0.33, "Vzz_axis": "at 86° to the line to its nearest atom, an H", "isotope": "14N", "quadrupole_coupling_size_MHz": 3.74, "highest_NQR_line_MHz": 3.11}, "H1": {"Vzz_1e21_V_per_m2": 3.08, "asymmetry": 0.13, "isotope": "2H", "quadrupole_coupling_size_MHz": 0.213, "highest_NQR_line_MHz": 0.167}, "H2": {"Vzz_1e21_V_per_m2": 2.69, "asymmetry": 0.04, "isotope": "2H", "quadrupole_coupling_size_MHz": 0.186, "highest_NQR_line_MHz": 0.141}, "H3": {"Vzz_1e21_V_per_m2": 2.8, "asymmetry": 0.04, "isotope": "2H", "quadrupole_coupling_size_MHz": 0.194, "highest_NQR_line_MHz": 0.147}, "H4": {"Vzz_1e21_V_per_m2": 2.73, "asymmetry": 0.07, "isotope": "2H", "quadrupole_coupling_size_MHz": 0.189, "highest_NQR_line_MHz": 0.145}, "H5": {"Vzz_1e21_V_per_m2": 3.26, "asymmetry": 0.2, "isotope": "2H", "quadrupole_coupling_size_MHz": 0.225, "highest_NQR_line_MHz": 0.18}, "H6": {"Vzz_1e21_V_per_m2": 2.76, "asymmetry": 0.04, "isotope": "2H", "quadrupole_coupling_size_MHz": 0.191, "highest_NQR_line_MHz": 0.145}, "H7": {"Vzz_1e21_V_per_m2": 2.61, "asymmetry": 0.06, "isotope": "2H", "quadrupole_coupling_size_MHz": 0.18, "highest_NQR_line_MHz": 0.138}, "H8": {"Vzz_1e21_V_per_m2": 3.07, "asymmetry": 0.14, "isotope": "2H", "quadrupole_coupling_size_MHz": 0.212, "highest_NQR_line_MHz": 0.166}, "Tb": {"Vzz_1e21_V_per_m2": null}, "C1": {"Vzz_1e21_V_per_m2": 4.0, "asymmetry": 0.46}, "C2": {"Vzz_1e21_V_per_m2": 2.7, "asymmetry": 0.49}, "C3": {"Vzz_1e21_V_per_m2": 4.21, "asymmetry": 0.37}, "C4": {"Vzz_1e21_V_per_m2": 1.0, "asymmetry": 0.14}, "O1": {"Vzz_1e21_V_per_m2": -10.6, "asymmetry": 0.76, "isotope": "17O", "quadrupole_coupling_size_MHz": 6.54, "highest_NQR_line_MHz": 1.8}, "O2": {"Vzz_1e21_V_per_m2": -12.9, "asymmetry": 0.72, "isotope": "17O", "quadrupole_coupling_size_MHz": 7.96, "highest_NQR_line_MHz": 2.21}, "O3": {"Vzz_1e21_V_per_m2": -11.7, "asymmetry": 0.57, "isotope": "17O", "quadrupole_coupling_size_MHz": 7.24, "highest_NQR_line_MHz": 2.06}, "O4": {"Vzz_1e21_V_per_m2": -13.6, "asymmetry": 0.49, "isotope": "17O", "quadrupole_coupling_size_MHz": 8.42, "highest_NQR_line_MHz": 2.42}}}, "structure": {"cell": {"a": 15.96, "c": 5.913}, "sites": [["N", "9b", 0.0786, 0.5957, 0.0062], ["H", "9b", 0.0099, 0.1108, 0.3068], ["H", "9b", 0.0283, 0.3961, 0.1751], ["H", "9b", 0.0281, 0.4852, 0.3529], ["H", "9b", 0.0192, 0.7321, 0.0459], ["H", "9b", 0.0439, 0.8273, 0.4849], ["H", "9b", 0.1425, 0.415, 0.5604], ["H", "9b", 0.1521, 0.7302, 0.857], ["H", "9b", 0.1853, 0.0582, 0.4772], ["Tb", "3a", 0, 0, 0.7289], ["C", "9b", 0.0134, 0.5011, 0.9933], ["C", "9b", 0.0121, 0.7873, 0.1388], ["C", "9b", 0.0324, 0.8687, 0.9761], ["C", "9b", 0.1124, 0.3375, 0.5353], ["O", "9b", 0.0434, 0.122, 0.0363], ["O", "9b", 0.1144, 0.0189, 0.4597], ["O", "9b", 0.1542, 0.1498, 0.7814], ["O", "9b", 0.1594, 0.3613, 0.1441]], "relaxed_in": "r²SCAN+rVV10", "starting_structure": "a measured one from the Crystallography Open Database"}, "ground_state": {"method": "r²SCAN+rVV10", "program": "our DFT code", "energy_above_hull_meV_per_atom": 89, "magnetic_order_without_4f_moments": "none"}, "notes_on_the_results": {"notes": ["In 10²¹ V/m², Vzz comes out as −2.14 (asymmetry 0.00) at Tb. That isn't given as a value, since the 4f electrons are frozen as a round shell, which leaves out their own gradient.", "By Löwdin's projections, N's p orbital along the axis of Vzz holds 1.61 electrons, and the two across it 1.23 each on average. These counts move charge from anions to cations, so they compare only between sites with like neighbours, and to about 0.03 electron. In our tests such counts followed large changes of a gradient, but not always those of about 10%.", "The remaining notes are on the crystal's structure and ground state.", "Its volume ends 8% smaller than in the measured structure from which it began. The calculation leaves out thermal and zero-point expansion."]}, "run_times": {"this_property": ["Our DFT code, r²SCAN+rVV10 single point with electric field gradients (52 atoms, 112 k-points): 26 s on 16 vCPUs (AMD EPYC).", "Our DFT code, r²SCAN+rVV10 single point (52 atoms, 112 k-points): 30 s on 16 vCPUs (AMD EPYC).", "Together these used 15 vCPU-minutes."]}}